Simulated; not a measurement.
{"formula": "CaLaPd8B2", "space_group": "P6/mmm", "property": "Bader charges", "method": {"name": "r²SCAN, with Bader's analysis of the density", "program": "our DFT code", "known_error": "In our tests on over 100 crystals, our DFT code's and VASP's mean charges of an element differed by 0.01 e in the median, and by about 0.3 e at most, in perchlorates, where our DFT code's match a calculation with all the electrons."}, "notes": ["Sites are numbered by element in the order of the structure's list, and are given only where an element's atoms differ by 0.05 e or more.", "A Bader charge is not an oxidation state: in a salt it's usually smaller, and in an alloy it also counts how the atoms share the space.", "Our own script averages the atoms' charges, and gives any maximum of the density on a bond between two like atoms of a non-metal or metalloid to those atoms.", "Electrons between the atoms, as in an electride, count as an atom's unless the density has a maximum there."], "structure": {"cell": {"a": 5.478, "c": 7.578}, "sites": [["Ca", "1a", 0, 0, 0], ["La", "1b", 0, 0, 0.5], ["Pd", "2c", "1/3", "2/3", 0], ["Pd", "6i", 0.5, 0, 0.3027], ["B", "2d", "1/3", "2/3", 0.5]], "relaxed_in": "r²SCAN", "starting_structure": "a calculated one, made by putting other elements into a structure from the Materials Project or the Crystallography Open Database and relaxing it with the learned potential PET-OMat"}, "values": {"mean_charges_e": {"Ca": 1.45, "La": 1.66, "Pd": -0.41, "B": 0.1}, "charges_of_unlike_sites_e": {"Pd1": -0.46, "Pd2": -0.4}, "mean_basin_volumes_Å3": {"Ca": 14.6, "La": 19.7, "Pd": 18.5, "B": 7.2}}, "ground_state": {"method": "r²SCAN", "program": "our DFT code", "energy_above_hull_meV_per_atom": 70, "magnetic_order": "none"}, "notes_on_the_results": {"notes": ["The remaining notes are on the crystal's structure and ground state.", "The crystal lies 70 meV per atom above another structure of this formula, one from OQMD in space group P6/mmm too but with its atoms arranged differently."]}, "run_times": {"this_property": ["Our DFT code, r²SCAN single point with Bader charges (12 atoms, 567 k-points): 29 s on 4 vCPUs (AMD EPYC)."]}}